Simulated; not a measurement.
{"formula": "MgCN2", "space_group": "R-3m", "property": "lattice thermal conductivity", "of": {"temperature_K": 300}, "method": {"name": "the phonons' Boltzmann equation with three-phonon, four-phonon and isotope scattering, and wave-like tunnelling between branches, on forces from r²SCAN", "program": "The DFT code, and phono3py 4.13, with our own scripts for the force constants, the four-phonon rates and the isotopes' scattering", "known_error": "In our test of r²SCAN near 300 K on 44 crystals that are bonded in three dimensions, it lay typically 13% above single crystals' measured values and 50% above polycrystals', and one in ten was off by a factor of 2. Our first tests had four-phonon rates from the quartic constants alone. With this record's method, on r²SCAN's or r²SCAN+rVV10's forces from the DFT code, 68 crystals' conductivities near 300 K lay a median of 12% above their measured values, and missed them by a factor of 1.3 on average. Most of those have no molecular ion."}, "notes": ["The crystal is taken as perfectly ordered, and any mixing of its elements on one kind of site, as in a solid solution, would usually lower the conductivity, and greatly if their masses differ widely.", "The conductivity is a mean over directions, for the perfect lattice as it is at 0 K, whether or not that survives to this temperature.", "The force constants were fitted to the forces in 108 randomly displaced supercells, with Born charges found by perturbation theory with r²SCAN.", "The strongest bonds set the cubic forces' share, which says little of a loosely held atom.", "The carriers' medians are weighted by the heat that each mode carries, and that of the free path needn't be the product of the other two. These medians follow whichever modes still carry the heat, so more scattering can raise them.", "Branches are counted from the lowest at each wavevector.", "The phonons' mesh has 4,335 wavevectors, and a listed mode's share of the heat is that of all its equivalent wavevectors together. The modes nearest Γ also stand for the longer waves that the mesh misses, so their shares, and those of the lowest frequencies, depend on the mesh.", "Tunnelling between branches is in the conductivity, and is left out of the shares of the heat and of the medians. Tunnelling isn't calculated again for any figure in grains, with one isotope or without four-phonon scattering.", "The grains' walls are taken to scatter every phonon.", "Wavevectors q are in the reciprocal axes of the conventional cell.", "The remaining notes are on the crystal's structure and ground state.", "The gap in r²SCAN is typically 20 to 30% too narrow, by our tests."], "caution": "The crystal's structure or ground state is in some doubt; see the notes after the results.", "values": {"conductivity_W_per_m_K": 30, "conductivity_by_axis_W_per_m_K": {"a": 29, "b": 29, "c": 30}, "isotopically_pure_conductivity_W_per_m_K": 31, "conductivity_in_100_nm_grains_W_per_m_K": 22, "lattice_thermal_diffusivity_mm2_per_s": 12, "isochoric_heat_capacity_MJ_per_m3_K": 2.44, "heat_carriers": {"median_free_path_nm": 25, "median_speed_km_per_s": 4.7, "median_lifetime_ps": 4.6, "percent_of_heat_capacity_that_carries_half_the_heat": 6.6}, "frequency_below_which_heat_is_carried_cm-1": {"50%": 170, "90%": 280}, "percent_of_heat_by_frequency_cm-1": {"0 to 50": 6, "50 to 100": 20, "100 to 150": 17, "150 to 200": 21, "200 to 250": 19, "250 to 300": 10, "300 to 350": 4, "over 350": 3}, "percent_of_heat_by_branch": {"1": 33, "2": 33, "3": 21, "4": 6, "5": 3, "6": 1, "7 to 12": 4}, "modes_that_carry_the_most_heat": [{"branch": 3, "at": "q = (1/17, 0, 1/5)", "equivalent_wavevectors": 6, "frequency_cm-1": 64, "speed_km_per_s": 9.4, "lifetime_ps": 16, "percent_of_heat": 1.1}, {"branch": 2, "at": "q = (1/17, 1/17, 1/5)", "equivalent_wavevectors": 12, "frequency_cm-1": 59, "speed_km_per_s": 7.9, "lifetime_ps": 14, "percent_of_heat": 1.1}, {"branch": 3, "at": "q = (0, 1/17, 1/5)", "equivalent_wavevectors": 6, "frequency_cm-1": 65, "speed_km_per_s": 8.9, "lifetime_ps": 16, "percent_of_heat": 1.0}, {"branch": 3, "at": "q = (1/17, 0, 0)", "equivalent_wavevectors": 6, "frequency_cm-1": 54, "speed_km_per_s": 7.8, "lifetime_ps": 16, "percent_of_heat": 1.0}, {"branch": 1, "at": "q = (1/17, 2/17, 1/5)", "equivalent_wavevectors": 12, "frequency_cm-1": 70, "speed_km_per_s": 8.0, "lifetime_ps": 14, "percent_of_heat": 0.9}, {"branch": 1, "at": "q = (0, 2/17, 1/5)", "equivalent_wavevectors": 6, "frequency_cm-1": 61, "speed_km_per_s": 9.2, "lifetime_ps": 19, "percent_of_heat": 0.9}, {"branch": 1, "at": "q = (1/17, 0, 0)", "equivalent_wavevectors": 6, "frequency_cm-1": 11, "speed_km_per_s": 2.3, "lifetime_ps": 160, "percent_of_heat": 0.9}, {"branch": 1, "at": "q = (2/17, 0, 1/5)", "equivalent_wavevectors": 6, "frequency_cm-1": 64, "speed_km_per_s": 9.4, "lifetime_ps": 16, "percent_of_heat": 0.8}], "heat_capacity_weighted_anharmonic_linewidth_percent_of_frequency": 1.1, "cubic_forces_at_classical_thermal_displacements_percent_of_harmonic": 15, "four_phonon_percent_of_heat_carrying_phonons_scattering": 15, "tunnelling_percent_of_conductivity": 1}, "structure": {"cell": {"a": 3.264, "c": 14.125}, "sites": [["Mg", "3a", 0, 0, 0], ["C", "3b", 0, 0, 0.5], ["N", "6c", 0, 0, 0.4134]], "relaxed_in": "r²SCAN", "starting_structure": "a calculated one from the Materials Project"}, "ground_state": {"method": "r²SCAN", "program": "dft", "energy_above_hull_meV_per_atom": 0, "magnetic_order": "none"}, "notes_on_the_results": {"notes": ["The isotopes' scattering is by Tamura's formula, with each atom's density of modes from our own sum over 83,333 wavevectors, in place of phono3py's widths.", "The four-phonon rates are our own sum of the golden rule. Beside the quartic constants, their amplitude has the cubic ones in second order, which cancel much of the quartic term where stiff bonds swing.", "Resonances, which the three-phonon rates already count, are subtracted from the four-phonon ones, and a rate that then falls below zero is set to zero.", "The conductivity would be 26% higher without four-phonon scattering, and 8% lower in the relaxation-time approximation.", "Our own correction for the longest sound waves, which phono3py's mesh samples poorly, gives 3% of the conductivity.", "A separate calculation of its harmonic spectrum, by frozen waves, found no imaginary mode at its own wavevectors.", "The remaining notes are on the crystal's structure and ground state.", "Learned potentials relaxed some other structures of this formula and put them higher, and DFT didn't calculate them, so one may still be lower."]}, "run_times": {"this_property": ["Drawing of randomly displaced supercells: 1 s on 4 vCPUs (Intel Xeon).", "r²SCAN single point, 112 runs: from 2 s (16 atoms, 2×2×2 k-mesh) to 12 s (32 atoms, 12 k-points) on 4 vCPUs (AMD EPYC), summing to 10 min.", "r²SCAN DFPT permittivity and Born charges with their ground state (4 atoms, 196 k-points, 256-point k-mesh for the field's response in a reduced basis): 36 s on 4 vCPUs (AMD EPYC).", "phono3py and our own script, phonon Boltzmann transport with three-phonon scattering and randomly sampled four-phonon processes, after a fit of force constants to given forces (4 atoms, 4,335 three-phonon q-points): 22 min on 16 vCPUs (AMD EPYC).", "Together these used 6.7 vCPU-hours."]}}